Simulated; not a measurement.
{"formula": "TiCoPtGa", "space_group": "F-43m", "property": "magnetic ground state among collinear orders", "method": {"name": "r²SCAN", "program": "dft", "known_error": "On metals of V to Ni other than oxides and halides in our tests, it told rightly whether a magnet has a net moment or is an antiferromagnet in 82 of 96, made strong magnets' net moments 14% too large on average, and gave moments to 13 of 22 that have no magnetic order. Its competing phases and elements may have used any of our builds. Put on one zero, their energies agreed within 0.13 meV per atom in nine of ten, but about one magnetic run in fifty ended in another state."}, "notes": ["The moments are spins alone, and a site's is that within a sphere whose radius is about 0.4 of its atom's shortest bond.", "The values with spin–orbit coupling rest on a further run, with no atom moved and the spins started along c. All the others leave it out.", "The polarisation is averaged over about 0.1 eV.", "In our tests r²SCAN made most magnetic metals' net moments too large, a few by over half. A weak moment can be several times too large, and even a large one may not be real."], "caution": "Some of these results are doubtful; see the notes after them.", "values": {"magnetic_order": "ferromagnetic", "kind_of_order_is_decided_in_this_method": false, "net_moment_μB_per_formula_unit": 2.0, "magnetisation_T": 0.42, "site_moments_μB": {"Ti": 0.12, "Co": 1.71, "Pt": 0.19}, "spin_polarisation_at_fermi_level_percent": 92, "whole_band_gap_of_the_insulating_spin_eV": 0.5, "with_spin_orbit": {"sizes_of_spin_moments_μB": {"Co": 1.71, "Pt": 0.18}, "net_spin_moment_μB_per_formula_unit": 1.99}, "without_it_on_the_same_k_points": {"sizes_of_spin_moments_μB": {"Co": 1.71, "Pt": 0.19}, "net_spin_moment_μB_per_formula_unit": 2.0}, "list_of_orders": [{"order": "parallel spins", "energy_meV_per_magnetic_atom": 0}, {"order": "spins opposed in half of the Co–Co pairs at 4.29 Å and all at 6.07 Å", "energy_meV_per_magnetic_atom": 6.6}, {"order": "spins opposed in half of the Co–Co pairs at 4.29 Å and 2/3 at 6.07 Å", "energy_meV_per_magnetic_atom": 8.2}, {"order": "spins opposed in 2/3 of the Co–Co pairs at 4.29 Å and 1/3 at 6.07 Å", "energy_meV_per_magnetic_atom": 11.9}]}, "structure": {"cell": {"a": 6.072}, "sites": [["Ti", "4a", 0, 0, 0], ["Co", "4c", 0.25, 0.25, 0.25], ["Pt", "4d", 0.75, 0.75, 0.75], ["Ga", "4b", 0.5, 0.5, 0.5]], "relaxed_in": "r²SCAN", "starting_structure": "a calculated one from the Alexandria database"}, "ground_state": {"method": "r²SCAN", "program": "dft", "energy_above_hull_meV_per_atom": 0}, "notes_on_the_results": {"notes": ["By their coarse meshes of k-points, the list's energies can be several meV off.", "The magnetic order is undecided, since the lowest states are too close to rank with confidence. One of them has opposed spins and no net moment, and the values are for another.", "This is the lowest state found from six collinear starts. The list's distances and energies, per Co, are from rougher runs with fewer k-points, on the structure relaxed from parallel spins. With the two compared states relaxed and with the full k-points, the best other state of short period lies 5.3 meV per Co higher. An order that turns over less often, as with two layers up and two down, or unevenly, as with one spin in four, lies closer to parallel spins, at +3.7 meV per Co with the full k-points, but isn't counted as the best other state. The list leaves out further states, from +16.1 up.", "It is a half-metal, with its gap in the minority spin. The polarisation's average reaches an edge of that gap, so the polarisation isn't a half-metal's 100% in the other spin, and the crystal may only be near one."]}}